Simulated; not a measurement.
{"formula": "C15H13NO4", "space_group": "P-1", "property": "band gap", "method": {"name": "HSE06, without phonons or spin–orbit coupling, but for the values that name the coupling", "program": "dft", "known_error": ""}, "notes": ["HSE06's band edges were sought on its k-mesh, at points where the ground state's bands lie at or near their edges, and where its own levels pointed to a narrower gap. So a place that symmetry doesn't fix is usually taken from those bands, and is only rough.", "Coordinates of k are in the reciprocal axes of the conventional cell."], "caution": "The crystal's structure or ground state is in some doubt; see the notes after the results.", "values": {"band_gap_eV": 3.51, "gap_type": "indirect, but nearly direct", "valence_top_at": "zone-boundary point k = (0, 0, 0.5)", "conduction_bottom_at": "Γ", "least_direct_gap_eV": 3.52, "least_direct_gap_at": "near k = (−0.06, 0.01, 0.46)", "band_gap_with_spin_orbit_eV": 3.51}, "structure": {"cell": {"a": 6.394, "b": 9.963, "c": 10.247, "alpha": 110.79, "beta": 101.95, "gamma": 96.83}, "sites": [["C", "2i", 0.0339, 0.2335, 0.4841], ["C", "2i", -0.0022, 0.7421, 0.6523], ["C", "2i", 0.08, 0.21, 0.1163], ["C", "2i", 0.0706, 0.7082, 0.9153], ["C", "2i", 0.1185, 0.195, 0.249], ["C", "2i", 0.1229, 0.8683, 0.3619], ["C", "2i", 0.1492, 0.6605, 0.6844], ["C", "2i", 0.1396, 0.8407, 0.4927], ["C", "2i", 0.183, 0.6432, 0.8155], ["C", "2i", 0.2388, 0.2864, 0.5931], ["C", "2i", 0.255, 0.262, 0.7221], ["C", "2i", 0.4238, 0.3673, 0.5804], ["C", "2i", 0.3778, 0.5952, 0.1785], ["C", "2i", 0.4467, 0.321, 0.8358], ["C", "2i", 0.3876, 0.5736, 0.3072], ["H", "2i", 0.094, 0.1601, 0.8283], ["H", "2i", 0.1015, 0.6992, 1.0196], ["H", "2i", 0.2349, 0.1319, 0.2749], ["H", "2i", 0.2779, 0.0847, 0.0474], ["H", "2i", 0.2394, 0.6115, 0.6076], ["H", "2i", 0.3, 0.5793, 0.84], ["H", "2i", 0.2314, 0.5442, 0.0891], ["H", "2i", 0.2471, 0.5098, 0.3177], ["H", "2i", 0.4143, 0.3837, 0.4805], ["H", "2i", 0.4408, 0.9474, 0.5658], ["H", "2i", 0.4529, 0.3007, 0.9336], ["H", "2i", 0.365, -0.0519, 0.1761], ["H", "2i", 0.4379, 0.9506, 0.8247], ["O", "2i", 0.184, 0.1465, 0.0152], ["O", "2i", 0.2831, 0.9359, 0.3418], ["O", "2i", 0.3321, 0.8928, 0.5934], ["O", "2i", 0.4263, -0.0167, 0.1118], ["N", "2i", 0.0754, 0.1828, 0.737]], "relaxed_in": "r²SCAN+rVV10", "starting_structure": "a measured one from the Crystallography Open Database"}, "ground_state": {"method": "r²SCAN+rVV10", "program": "dft", "energy_above_hull_meV_per_atom": 165, "band_gap_eV": 2.8, "magnetic_order": "none"}, "notes_on_the_results": {"notes": ["Spin–orbit coupling doesn't change the gap in r²SCAN on this structure, and so is taken not to change HSE06's.", "The remaining notes are on the crystal's structure and ground state.", "The crystal's relaxation moved far from the starting structure.", "Its volume ends 9% smaller and its cell's a ends 8% shorter than in the measured structure from which it began. The calculation leaves out thermal and zero-point expansion."]}, "run_times": {"this_property": ["HSE06 single point with band energies (66 atoms, 16 k-points, bands at 5 k-points): 30 s on 32 vCPUs (Intel Xeon).", "r²SCAN single point, 2 runs (66 atoms): 5 s (16 k-points) and 40 s (96 k-points) on 16 vCPUs.", "r²SCAN single point with band energies, 3 runs (66 atoms, 16 k-points): from 13 s (bands at 15 k-points) to 40 s (bands at 84 k-points) on 16 vCPUs (Intel Xeon), summing to 82 s.", "r²SCAN+SOC single point with band energies (66 atoms, 16 k-points, with a search for the band edges over many further k-points): 21 s on 16 vCPUs (AMD EPYC).", "Together these used 55 vCPU-minutes.", "Of these, the runs added for a study of the band edges with spin–orbit coupling (methods run: r²SCAN, r²SCAN+SOC) used 39 vCPU-minutes.", "A calculation may also rest on runs that weren't added for it."]}}